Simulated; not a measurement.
{"material": "amorphous Hf₇₆Ta₁₀Ti₈Nb₆ oxide", "family": "amorphous high-κ oxides", "design": {"base": "Hf", "second": "Ta", "second_percent": 10, "third": "Nb", "third_percent": 6, "fourth": "Ti", "fourth_percent": 8, "nitrogen": 0}, "nominal_atomic_percent": {"Hf": 24.68, "Nb": 1.95, "O": 67.53, "Ta": 3.25, "Ti": 2.6}, "method": "One cell of this glass, which learned potentials quenched from the melt and DFT then relaxed. One cell's values scatter about the glass's. Springs kept the hot anions from pairing. So fast a quench leaves more disorder than a real glass has, and the composition may really crystallise or unmix. VASP then calculated the cells in r²SCAN+rVV10 at one k-point, without spin. A cell counts as relaxed if no force is over 0.15 eV/Å. A learned potential proposes how the ions follow a strain or a field, and directions in which it slides are pinned. That can leave one cell's modulus a fifth too high. The moduli are Voigt's averages, an upper bound. Neighbours are counted within 1.32 times the cation's usual distance to its three nearest anions, and their means are over the cations. The mean bond length averages each kind of bond's median. The formation energy is from the elements' crystals and molecules, whose runs had their own cutoff and k-meshes, with no correction. The electrons' responses are plain r²SCAN's. The spectrum is of independent electrons on a finer mesh, with the empty bands raised by HSE06's shift. Tauc's line is fitted where α is 30,000 to 200,000 per cm, and no gap is given where it ends well below the cells' lowest transitions. The index is at 633 nm, from ε∞ in a finite field, with that spectrum's dispersion.", "check_against_measurements": {"summary": "Against measurements on dense films and bulk glasses of oxides and oxynitrides, this method's mean error, and its root-mean-square error in a change, were: density 1% low and 5% (45 cases); Young's modulus 18% low and 21% (29 cases); index 1% high and 3% (34 cases); dielectric constant κ 3% low and 37% (76 cases); Tauc gap 13% low and 23% (31 cases, and 1 with no value). Over amorphous materials of all sorts, they were 1% high and 2% for 50 bond lengths, and 1% high and 13% for 53 coordination numbers. No formation energy or thermal conductivity was compared.", "properties": {"density": {"bar": "met", "least_change_taken_as_resolved": "12%"}, "Young's modulus": {"bar": "missed, with an error in a change of 21% (23% among films), against a bar of 11% and 64% for predicting no change", "least_change_taken_as_resolved": "26%"}, "refractive index": {"bar": "missed, with an error in a change of 4.1% among films, against a bar of 3.5% and 19% for predicting no change", "least_change_taken_as_resolved": "7%"}, "dielectric constant κ": {"bar": "missed, with an error in a change of 37% (45% among films), against a bar of 15% and 90% for predicting no change", "least_change_taken_as_resolved": "57%"}, "Tauc gap": {"bar": "missed, with an error in a change of 23%, against a bar of 9% and 39% for predicting no change", "least_change_taken_as_resolved": "26%"}, "mean bond length": {"bar": "missed, with an error in a change of 2.7% among films, against a bar of 2% and 22% for predicting no change", "least_change_taken_as_resolved": "4%"}, "mean coordination number": {"bar": "missed, with an error in a change of 13% (15% among films), against a bar of 10% and 69% for predicting no change", "least_change_taken_as_resolved": "17%"}}}, "atoms_in_the_cell": {"Hf": 24, "Nb": 3, "O": 67, "Ta": 3, "Ti": 2}, "density_g_per_cm3": 8.756, "youngs_modulus_gpa": 149.084, "mean_coordination": 6.406, "mean_bond_length_angstrom": 2.073, "formation_energy_ev_per_atom": -3.543, "bulk_modulus_gpa": 149.573, "shear_modulus_gpa": 55.884, "failures": [], "structure_from_the_learned_potential": {"cubic_cell_side_angstrom": 10.632, "positions_angstrom": {"Hf": [[10.479, 4.888, 4.281], [0.823, 9.7, 8.229], [1.8, 2.192, 2.325], [9.56, 7.767, 3.038], [8.87, 4.136, 8.123], [0.644, 1.981, 9.678], [4.933, 6.143, 7.639], [7.589, 4.863, 1.361], [5.386, 7.019, 0.567], [7.742, 7.119, 5.905], [10.506, 10.328, 5.133], [10.523, 10.494, 1.488], [5.488, 2.087, 2.85], [5.533, 2.757, 7.711], [2.417, 7.638, 5.518], [5.204, 7.085, 3.831], [9.116, 2.461, 2.733], [7.084, 9.34, 8.763], [7.115, 3.98, 5.123], [2.392, 7.208, 9.733], [3.445, 9.528, 2.232], [3.242, 4.033, 4.499], [2.222, 6.188, 2.144], [7.01, 1.875, 10.327]], "Nb": [[1.642, 4.638, 7.279], [7.038, 9.928, 1.537], [3.793, 0.076, 9.255]], "O": [[6.328, 8.388, 4.988], [8.787, 6.565, 1.367], [4.37, 4.228, 8.907], [4.033, 0.346, 3.57], [2.941, 7.955, 3.551], [7.085, 0.911, 8.441], [4.85, 1.819, 9.536], [5.303, 8.624, 2.318], [4.408, 1.274, 6.779], [6.565, 0.407, 3.623], [9.09, 6.291, 4.444], [5.784, 3.338, 0.853], [6.476, 8.622, 0.111], [3.534, 5.275, 0.632], [6.554, 7.358, 7.595], [4.234, 6.805, 5.85], [3.891, 10.259, 0.355], [2.662, 9.058, 8.905], [2.961, 3.615, 6.521], [3.76, 2.871, 2.194], [9.093, 3.415, 4.661], [7.391, 9.936, 6.721], [3.824, 5.603, 3.358], [6.671, 5.74, 10.46], [4.427, 7.017, 9.397], [1.493, 0.539, 5.978], [1.029, 6.326, 0.387], [2.512, 2.176, 4.332], [1.6, 4.209, 3.021], [10.102, 8.57, 1.069], [0.889, 8.646, 6.322], [0.127, 1.393, 3.446], [7.825, 8.868, 2.901], [5.609, 4.484, 6.73], [9.422, 5.377, 9.53], [1.884, 0.158, 1.862], [5.14, 3.157, 4.582], [3.424, 9.416, 5.71], [1.773, 5.562, 5.283], [8.994, 8.68, 5.09], [8.644, 8.097, 9.222], [5.943, 0.844, 1.238], [3.139, 7.764, 1.004], [2.41, 2.538, 0.171], [7.803, 10.535, 10.44], [0.52, 7.865, 9.095], [8.74, 0.71, 5.134], [7.106, 3.428, 8.933], [5.132, 9.728, 8.53], [10.529, 4.486, 6.584], [8.088, 5.223, 6.66], [9.617, 4.367, 2.428], [0.099, 2.034, 1.042], [9.888, 10.516, 7.25], [7.15, 3.315, 3.065], [8.65, 0.494, 2.018], [6.557, 5.917, 4.771], [0.135, 9.394, 3.356], [7.296, 2.509, 6.508], [2.519, 6.296, 7.807], [2.041, 0.861, 8.621], [9.587, 2.234, 8.387], [8.298, 2.968, 0.739], [6.139, 6.1, 2.27], [0.13, 10.608, 10.015], [0.601, 6.636, 3.179], [1.153, 3.817, 8.851]], "Ta": [[4.038, 3.565, 0.053], [3.293, 0.616, 5.422], [9.759, 7.09, 10.335]], "Ti": [[8.374, 0.975, 7.06], [7.42, 9.887, 4.744]]}}, "structure_relaxed_by_dft": {"cubic_cell_side_angstrom": 10.596, "positions_angstrom": {"Hf": [[10.44, 4.873, 4.277], [0.812, 9.671, 8.205], [1.798, 2.176, 2.321], [9.513, 7.747, 3.035], [8.826, 4.123, 8.102], [0.636, 1.981, 9.661], [4.905, 6.126, 7.597], [7.582, 4.836, 1.372], [5.339, 6.933, 0.556], [7.729, 7.133, 5.886], [10.484, 10.282, 5.106], [10.462, 10.476, 1.488], [5.477, 2.106, 2.862], [5.518, 2.748, 7.697], [2.389, 7.604, 5.452], [5.198, 7.076, 3.817], [9.082, 2.44, 2.741], [7.066, 9.272, 8.676], [7.1, 3.999, 5.119], [2.383, 7.178, 9.685], [3.431, 9.51, 2.18], [3.231, 4.028, 4.471], [2.205, 6.178, 2.139], [7.005, 1.843, 10.302]], "Nb": [[1.648, 4.611, 7.255], [7.007, 9.794, 1.433], [3.788, 0.084, 9.172]], "O": [[6.314, 8.379, 4.954], [8.736, 6.558, 1.373], [4.334, 4.201, 8.88], [4.004, 0.348, 3.516], [2.942, 7.94, 3.502], [7.058, 0.9, 8.401], [4.865, 1.81, 9.539], [5.305, 8.597, 2.256], [4.369, 1.225, 6.842], [6.463, 0.59, 3.906], [9.023, 6.257, 4.414], [5.776, 3.274, 0.885], [6.456, 8.515, 0.034], [3.542, 5.278, 0.626], [6.514, 7.352, 7.557], [4.204, 6.77, 5.805], [3.918, 10.24, 0.321], [2.653, 9.037, 8.874], [2.975, 3.587, 6.498], [3.742, 2.899, 2.206], [9.074, 3.391, 4.661], [7.402, 9.886, 6.689], [3.808, 5.597, 3.328], [6.615, 5.658, 10.42], [4.401, 6.992, 9.346], [1.523, 0.517, 5.956], [1.005, 6.308, 0.394], [2.505, 2.164, 4.315], [1.585, 4.203, 3.003], [9.992, 8.564, 1.05], [0.892, 8.611, 6.293], [0.132, 1.359, 3.428], [7.779, 8.888, 2.901], [5.624, 4.477, 6.723], [9.351, 5.331, 9.548], [1.875, 0.158, 1.815], [5.122, 3.173, 4.588], [3.428, 9.369, 5.658], [1.768, 5.522, 5.268], [8.997, 8.649, 5.057], [8.633, 8.047, 9.133], [5.982, 0.783, 1.315], [3.112, 7.75, 0.977], [2.403, 2.529, 0.181], [7.807, 10.45, 10.365], [0.519, 7.827, 9.055], [8.746, 0.724, 5.121], [7.077, 3.399, 8.926], [5.115, 9.677, 8.464], [10.491, 4.46, 6.568], [8.071, 5.239, 6.654], [9.584, 4.358, 2.422], [0.085, 2.033, 1.057], [9.877, 10.504, 7.218], [7.131, 3.342, 3.063], [8.58, 0.494, 2.027], [6.522, 5.919, 4.779], [0.153, 9.361, 3.317], [7.292, 2.524, 6.506], [2.505, 6.278, 7.765], [2.019, 0.88, 8.584], [9.545, 2.22, 8.38], [8.278, 2.94, 0.746], [6.13, 6.072, 2.273], [0.122, 10.578, 9.981], [0.607, 6.643, 3.216], [1.13, 3.822, 8.837]], "Ta": [[4.038, 3.54, 0.075], [3.313, 0.615, 5.395], [9.732, 7.062, 10.303]], "Ti": [[8.364, 0.993, 7.044], [7.38, 9.909, 4.733]]}}, "run_times": ["melt and quench on the learned potential PET-MAD-S 1.6 (with VASP's single points, to correct its pressure), 6 runs (98 to 102 atoms): 4,747 to 10,712 s each on 4 vCPUs (AMD EPYC, Intel Xeon).", "r²SCAN+rVV10 relaxation in VASP, 6 runs (98 to 102 atoms): 301 to 1,433 s each on 16 vCPUs (AMD EPYC, Intel Xeon).", "r²SCAN response to a field in VASP, 4 runs (98 to 102 atoms): 1,300 to 3,506 s each on 16 vCPUs (AMD EPYC, Intel Xeon).", "r²SCAN+rVV10 force constants in VASP, 4 runs (98 to 102 atoms): 823 to 995 s each on 16 vCPUs (Intel Xeon).", "r²SCAN+rVV10 elastic constants in VASP, 6 runs (98 to 102 atoms): 1,390 to 3,263 s each on 16 vCPUs (AMD EPYC, Intel Xeon).", "HSE06 levels in VASP, 4 runs (98 to 102 atoms): 156 to 314 s each on 16 vCPUs (Intel Xeon).", "r²SCAN optical spectrum in VASP, 4 runs (98 to 102 atoms): 673 to 808 s each on 16 vCPUs (AMD EPYC, Intel Xeon)."]}